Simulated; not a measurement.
{"formula": "Zn2SnGeN4", "space_group": "Pmn2_1", "property": "Seebeck coefficient against doping and temperature", "of": {"carriers": "electrons"}, "method": {"name": "Boltzmann equation at a constant relaxation time, on HSE06's bands with spin–orbit coupling, as our own script fitted them to its levels and r²SCAN's", "program": "The DFT code and BoltzTraP2 26.3.1"}, "notes": ["BoltzTraP2 interpolated the bands from 137 k-points that symmetry leaves distinct, and misses further points near the edges by about 4 meV.", "Each mass is that of one parabolic band with as many electrons and the same conductivity or Seebeck coefficient.", "The values without an axis are for grains of all orientations side by side.", "While one sign of carrier conducts, the coefficient depends on how the relaxation time changes with energy, and not on its length. The second set of values has scattering in proportion to the density of states, which in doped crystals missed measurements by more, nearly always falling short, and sometimes had the wrong sign.", "The highest power factor is sought among the dopings of 10¹⁷ to 10²¹ per cm³ that give the coefficient the carriers' own sign, and leave the Fermi level within 0.5 eV of the gap.", "Doping only moves the Fermi level in the static crystal's bands, which is crude at 10²¹ per cm³. Phonon drag and polarons are left out, and whether the crystal can be so doped or so heated isn't calculated."], "caution": "Some of these results are doubtful; see the notes after them.", "values": {"net_doping_per_cm3": [1e+18, 1e+19, 1e+20, 1e+21], "seebeck_coefficient_microvolt_per_K": {"300 K": [-271, -105, -28, null], "600 K": [-361, -176, -55, null], "900 K": [-416, -226, -81, null]}, "seebeck_coefficient_with_scattering_by_density_of_states_microvolt_per_K": {"300 K": [-222, -69, -11, null], "600 K": [-308, -128, -23, null], "900 K": [-359, -171, -38, null]}, "seebeck_coefficient_by_axis_microvolt_per_K": {"a": {"300 K": [-270, -105, -28, null], "600 K": [-361, -176, -55, null], "900 K": [-416, -226, -82, null]}, "b": {"300 K": [-271, -105, -27, null], "600 K": [-361, -176, -54, null], "900 K": [-416, -226, -80, null]}, "c": {"300 K": [-271, -105, -27, null], "600 K": [-361, -176, -55, null], "900 K": [-416, -226, -81, null]}}, "conductivity_over_relaxation_time_1e18_per_ohm_m_s": {"300 K": [0.16, 1.5, 12, null], "600 K": [0.15, 1.4, 12, null], "900 K": [0.14, 1.3, 11, null]}, "conductivity_over_relaxation_time_by_axis_1e18_per_ohm_m_s": {"a": {"300 K": [0.16, 1.6, 12, null], "600 K": [0.15, 1.5, 12, null], "900 K": [0.15, 1.4, 12, null]}, "b": {"300 K": [0.14, 1.4, 11, null], "600 K": [0.13, 1.3, 10, null], "900 K": [0.13, 1.2, 10, null]}, "c": {"300 K": [0.16, 1.5, 12, null], "600 K": [0.15, 1.5, 12, null], "900 K": [0.14, 1.4, 12, null]}}, "fermi_level_above_the_conduction_band_bottom_eV": {"300 K": [-0.01, 0.09, 0.38, null], "600 K": [-0.08, 0.06, 0.37, null], "900 K": [-0.18, 0.02, 0.36, null]}, "conductivity_mass_in_electron_masses": {"300 K": [0.18, 0.19, 0.24, null], "600 K": [0.19, 0.2, 0.24, null], "900 K": [0.2, 0.21, 0.25, null]}, "seebeck_mass_in_electron_masses": {"300 K": [0.17, 0.18, 0.2, null], "600 K": [0.18, 0.18, 0.2, null], "900 K": [0.18, 0.19, 0.2, null]}, "highest_power_factor_over_relaxation_time_1e10_W_per_m_K2_s": {"300 K": 1.7, "600 K": 4.6, "900 K": 8.3}, "doping_at_that_power_factor_per_cm3": {"300 K": 7e+18, "600 K": 2e+19, "900 K": 4e+19}, "seebeck_coefficient_at_that_power_factor_microvolt_per_K": {"300 K": -130, "600 K": -134, "900 K": -136}, "gap_of_these_bands_eV": 1.94}, "structure": {"cell": {"a": 6.487, "b": 5.702, "c": 5.335}, "sites": [["Zn", "4b", 0.2492, 0.166, 0], ["Sn", "2a", 0, 0.3411, 0.5004], ["Ge", "2a", 0, 0.672, 0.0017], ["N", "2a", 0, 0.3608, 0.8885], ["N", "2a", 0, 0.6741, 0.3506], ["N", "4b", 0.2339, 0.8284, 0.8833]], "relaxed_in": "r²SCAN", "starting_structure": "a calculated one from the Alexandria database"}, "ground_state": {"method": "r²SCAN", "program": "dft", "energy_above_hull_meV_per_atom": 11, "magnetic_order": "none"}, "notes_on_the_results": {"notes": ["The bands are r²SCAN's, corrected by a fit to HSE06's own levels at 38 k-points. Near the edges the fit misses a point that is left out of it by about 3 meV, on average.", "The bands have a gap of 1.94 eV, against a gap of 1.03 eV in r²SCAN with spin–orbit coupling.", "Within 0.3 eV of their bottom, the conduction bands have minima at Γ (one valley).", "A null Seebeck coefficient at one doping is where the Fermi level would lie over 0.5 eV beyond the gap, which wasn't calculated.", "The remaining notes are on the crystal's structure and ground state.", "At its size, the gap in r²SCAN is typically 20 to 40% too narrow, by our tests, and can be under half the real one."], "on_the_method": {"known_error": "In our only tests with gaps over 1 eV in r²SCAN, on three oxides and TiCoSb, whose gaps reach 2.2 eV, it fell short of all 14 measured coefficients, typically by a third."}}, "run_times": {"this_property": ["r²SCAN+SOC single point with band energies, 6 runs (16 atoms, 48 k-points): from 16 s (bands at 8 k-points) to 55 s (bands at 72 k-points) on 16 vCPUs (AMD EPYC), summing to 3.1 min.", "Gaussian-process model of a hybrid's correction to the bands, 3 runs: 1 to 2 s each on 4 vCPUs (AMD EPYC), summing to 5 s.", "HSE06+SOC single point with band energies, 3 runs (16 atoms, 3×3×3 k-mesh, light settings): from 3.1 min (bands at 9 k-points) to 4.3 min (bands at 12 k-points) on 16 vCPUs (AMD EPYC), summing to 11 min.", "BoltzTraP2, band interpolation and Boltzmann transport (16 atoms, 14 bands, 137 irreducible k-points): 14 s on 4 vCPUs (AMD EPYC).", "BoltzTraP2, band interpolation and search for valleys (16 atoms, 14 bands, 137 irreducible k-points): 13 s on 4 vCPUs (AMD EPYC).", "Together these used 3.7 vCPU-hours."]}}